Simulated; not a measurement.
{"material": "amorphous Hf₅₄La₂₈Mg₁₈ oxide", "family": "amorphous high-κ oxides", "design": {"base": "Hf", "second": "La", "second_percent": 28, "third": "Mg", "third_percent": 18, "fourth": null, "fourth_percent": 0, "nitrogen": 0}, "nominal_atomic_percent": {"Hf": 20.15, "La": 10.45, "Mg": 6.72, "O": 62.69}, "method": "One cell of this glass, which learned potentials quenched from the melt and DFT then relaxed. One cell's values scatter about the glass's. Springs kept the hot anions from pairing. So fast a quench leaves more disorder than a real glass has, and the composition may really crystallise or unmix. VASP then calculated the cells in r²SCAN+rVV10 at one k-point, without spin. A cell counts as relaxed if no force is over 0.15 eV/Å. A learned potential proposes how the ions follow a strain or a field, and directions in which it slides are pinned. That can leave one cell's modulus a fifth too high. The moduli are Voigt's averages, an upper bound. Neighbours are counted within 1.32 times the cation's usual distance to its three nearest anions, and their means are over the cations. The mean bond length averages each kind of bond's median. The formation energy is from the elements' crystals and molecules, whose runs had their own cutoff and k-meshes, with no correction. The electrons' responses are plain r²SCAN's. The spectrum is of independent electrons on a finer mesh, with the empty bands raised by HSE06's shift. Tauc's line is fitted where α is 30,000 to 200,000 per cm, and no gap is given where it ends well below the cells' lowest transitions. The index is at 633 nm, from ε∞ in a finite field, with that spectrum's dispersion.", "check_against_measurements": {"summary": "Against measurements on dense films and bulk glasses of oxides and oxynitrides, this method's mean error, and its root-mean-square error in a change, were: density 1% low and 5% (45 cases); Young's modulus 18% low and 21% (29 cases); index 1% high and 3% (34 cases); dielectric constant κ 3% low and 37% (76 cases); Tauc gap 13% low and 23% (31 cases, and 1 with no value). Over amorphous materials of all sorts, they were 1% high and 2% for 50 bond lengths, and 1% high and 13% for 53 coordination numbers. No formation energy or thermal conductivity was compared.", "properties": {"density": {"bar": "met", "least_change_taken_as_resolved": "12%"}, "Young's modulus": {"bar": "missed, with an error in a change of 21% (23% among films), against a bar of 11% and 64% for predicting no change", "least_change_taken_as_resolved": "26%"}, "refractive index": {"bar": "missed, with an error in a change of 4.1% among films, against a bar of 3.5% and 19% for predicting no change", "least_change_taken_as_resolved": "7%"}, "dielectric constant κ": {"bar": "missed, with an error in a change of 37% (45% among films), against a bar of 15% and 90% for predicting no change", "least_change_taken_as_resolved": "57%"}, "Tauc gap": {"bar": "missed, with an error in a change of 23%, against a bar of 9% and 39% for predicting no change", "least_change_taken_as_resolved": "26%"}, "mean bond length": {"bar": "missed, with an error in a change of 2.7% among films, against a bar of 2% and 22% for predicting no change", "least_change_taken_as_resolved": "4%"}, "mean coordination number": {"bar": "missed, with an error in a change of 13% (15% among films), against a bar of 10% and 69% for predicting no change", "least_change_taken_as_resolved": "17%"}}}, "atoms_in_the_cell": {"Hf": 20, "La": 10, "Mg": 7, "O": 62}, "density_g_per_cm3": 7.435, "youngs_modulus_gpa": 97.336, "mean_coordination": 6.108, "mean_bond_length_angstrom": 2.209, "formation_energy_ev_per_atom": -3.602, "static_dielectric_constant": 18.81, "refractive_index": 2.004, "tauc_gap_ev": 5.337, "bulk_modulus_gpa": 93.203, "shear_modulus_gpa": 36.705, "electronic_dielectric_constant": 3.905, "hse06_gap_between_levels_at_gamma_ev": 5.145, "failures": [], "structure_from_the_learned_potential": {"cubic_cell_side_angstrom": 11.126, "positions_angstrom": {"Hf": [[9.197, 0.107, 1.003], [9.669, 1.724, 3.94], [0.889, 10.393, 5.362], [5.329, 7.559, 7.397], [8.503, 6.698, 7.904], [9.882, 8.515, 2.633], [6.127, 4.532, 7.385], [3.018, 10.331, 2.473], [8.662, 5.251, 2.557], [6.041, 0.074, 0.042], [8.968, 9.996, 5.634], [6.644, 1.428, 6.084], [4.422, 1.828, 8.966], [0.78, 8.514, 11.112], [3.303, 2.594, 0.821], [10.073, 10.808, 8.932], [9.753, 5.638, 10.965], [7.789, 8.398, 10.786], [0.075, 2.812, 0.56], [10.801, 6.986, 5.642]], "La": [[4.253, 8.174, 0.303], [1.774, 5.875, 2.325], [5.727, 4.932, 10.854], [2.236, 5.433, 9.619], [0.539, 2.35, 7.22], [2.777, 5.416, 5.956], [8.221, 2.574, 9.568], [5.542, 4.136, 3.608], [3.388, 1.867, 4.613], [6.372, 10.578, 3.357]], "Mg": [[7.69, 7.127, 4.806], [2.16, 0.038, 10.29], [3.553, 8.645, 4.796], [6.594, 10.075, 8.433], [9.041, 4.027, 5.624], [3.523, 10.787, 7.032], [1.427, 8.65, 8.04]], "O": [[4.185, 10.469, 4.321], [5.922, 9.454, 10.266], [2.302, 9.307, 6.322], [10.078, 9.415, 0.499], [10.617, 2.958, 5.228], [4.857, 4.006, 5.996], [8.01, 0.767, 4.601], [3.297, 8.324, 2.828], [2.338, 7.896, 9.73], [8.378, 10.111, 9.586], [1.096, 6.168, 4.529], [6.242, 0.815, 9.229], [6.854, 6.296, 6.507], [8.928, 7.148, 1.279], [9.642, 1.453, 8.089], [1.554, 1.596, 0.099], [3.601, 3.404, 10.022], [2.274, 9.785, 0.615], [0.686, 9.934, 9.541], [5.918, 3.317, 8.928], [4.709, 5.897, 8.351], [4.231, 1.004, 10.863], [3.618, 5.993, 0.384], [1.917, 4.058, 7.611], [0.916, 6.974, 7.193], [0.499, 6.469, 10.959], [4.371, 7.187, 5.697], [4.853, 9.435, 7.589], [7.049, 7.994, 8.504], [10.42, 3.879, 10.122], [9.492, 6.684, 3.831], [10.361, 0.415, 5.339], [1.931, 0.887, 6.075], [2.822, 0.662, 8.593], [9.555, 10.588, 2.876], [7.836, 5.004, 8.794], [5.725, 1.772, 4.337], [3.292, 1.324, 2.401], [7.53, 3.151, 6.591], [10.723, 8.865, 4.64], [4.805, 1.262, 6.889], [8.515, 3.572, 3.738], [10.615, 9.926, 7.178], [8.95, 8.019, 6.367], [5.02, 3.518, 1.429], [10.151, 1.832, 1.986], [8.054, 4.664, 0.64], [7.448, 10.75, 6.763], [7.567, 1.311, 0.57], [0.541, 8.013, 2.007], [4.926, 10.339, 1.559], [9.276, 7.233, 9.724], [10.495, 4.764, 1.63], [1.442, 10.813, 3.558], [3.18, 4.303, 3.82], [7.813, 8.999, 4.219], [9.658, 5.548, 6.571], [6.938, 5.899, 3.411], [10.138, 1.079, 10.599], [1.754, 3.913, 1.001], [6.364, 7.098, 0.111], [7.545, 9.888, 1.139]]}}, "structure_relaxed_by_dft": {"cubic_cell_side_angstrom": 11.099, "positions_angstrom": {"Hf": [[9.182, 0.115, 1.001], [9.645, 1.708, 3.917], [0.89, 10.362, 5.348], [5.321, 7.556, 7.392], [8.494, 6.697, 7.884], [9.83, 8.499, 2.644], [6.129, 4.528, 7.367], [3.001, 10.327, 2.468], [8.648, 5.233, 2.542], [6.03, 0.075, 0.038], [8.96, 9.985, 5.601], [6.645, 1.408, 6.093], [4.396, 1.822, 8.929], [0.755, 8.493, 0.006], [3.292, 2.576, 0.812], [10.028, 10.79, 8.903], [9.715, 5.624, 10.928], [7.762, 8.375, 10.769], [0.077, 2.804, 0.542], [10.782, 6.972, 5.639]], "La": [[4.223, 8.159, 0.322], [1.773, 5.849, 2.318], [5.687, 4.923, 10.818], [2.204, 5.428, 9.584], [0.538, 2.325, 7.2], [2.805, 5.405, 5.93], [8.192, 2.583, 9.55], [5.567, 4.109, 3.585], [3.393, 1.894, 4.623], [6.354, 10.54, 3.358]], "Mg": [[7.677, 7.097, 4.796], [2.149, 0.023, 10.259], [3.536, 8.601, 4.762], [6.58, 10.048, 8.424], [9.03, 4.002, 5.599], [3.507, 10.759, 6.989], [1.414, 8.631, 8.033]], "O": [[4.157, 10.434, 4.319], [5.892, 9.428, 10.244], [2.293, 9.255, 6.3], [10.027, 9.382, 0.53], [10.617, 2.955, 5.181], [4.869, 3.987, 5.964], [8.002, 0.752, 4.615], [3.316, 8.296, 2.791], [2.334, 7.894, 9.718], [8.349, 10.101, 9.592], [1.124, 6.195, 4.529], [6.231, 0.821, 9.192], [6.844, 6.295, 6.507], [8.9, 7.115, 1.278], [9.591, 1.458, 8.058], [1.553, 1.575, 0.098], [3.583, 3.401, 9.996], [2.251, 9.769, 0.626], [0.651, 9.907, 9.536], [5.889, 3.314, 8.904], [4.672, 5.891, 8.323], [4.213, 0.998, 10.822], [3.591, 5.976, 0.393], [1.942, 4.015, 7.565], [0.9, 6.936, 7.219], [0.489, 6.452, 10.947], [4.393, 7.179, 5.679], [4.843, 9.433, 7.572], [7.04, 7.984, 8.501], [10.411, 3.884, 10.07], [9.479, 6.65, 3.83], [10.352, 0.429, 5.329], [1.948, 0.871, 6.052], [2.787, 0.656, 8.561], [9.514, 10.589, 2.894], [7.811, 5.005, 8.783], [5.735, 1.742, 4.339], [3.286, 1.323, 2.405], [7.521, 3.143, 6.588], [10.692, 8.846, 4.629], [4.789, 1.261, 6.869], [8.472, 3.549, 3.721], [10.605, 9.911, 7.15], [8.939, 8.012, 6.356], [5.014, 3.492, 1.424], [10.151, 1.82, 1.972], [8.028, 4.635, 0.622], [7.433, 10.701, 6.755], [7.556, 1.316, 0.57], [0.529, 7.998, 2.018], [4.913, 10.343, 1.561], [9.275, 7.236, 9.699], [10.462, 4.736, 1.618], [1.408, 10.788, 3.531], [3.171, 4.303, 3.802], [7.832, 8.95, 4.175], [9.621, 5.534, 6.54], [6.919, 5.893, 3.393], [10.119, 1.082, 10.558], [1.747, 3.892, 0.998], [6.342, 7.077, 0.122], [7.519, 9.868, 1.143]]}}, "run_times": ["melt and quench on the learned potential PET-MAD-S 1.6 (with VASP's single points, to correct its pressure), 6 runs (97 to 104 atoms): 7,491 to 9,339 s each on 4 vCPUs (AMD EPYC).", "r²SCAN+rVV10 relaxation in VASP, 6 runs (97 to 104 atoms): 344 to 1,194 s each on 16 vCPUs (AMD EPYC, Intel Xeon).", "r²SCAN response to a field in VASP, 4 runs (97 to 104 atoms): 2,449 to 3,075 s each on 16 vCPUs (AMD EPYC).", "r²SCAN+rVV10 force constants in VASP, 4 runs (97 to 104 atoms): 813 to 1,900 s each on 16 vCPUs (AMD EPYC, Intel Xeon).", "r²SCAN+rVV10 elastic constants in VASP, 6 runs (97 to 104 atoms): 991 to 3,153 s each on 16 vCPUs (AMD EPYC, Intel Xeon).", "HSE06 levels in VASP, 4 runs (97 to 104 atoms): 376 to 604 s each on 16 vCPUs (AMD EPYC).", "r²SCAN optical spectrum in VASP, 4 runs (97 to 104 atoms): 721 to 1,415 s each on 16 vCPUs (AMD EPYC, Intel Xeon)."]}